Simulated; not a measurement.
{"formula": "HgZn3S4", "space_group": "Pmn2_1", "property": "refractive index and optical absorption", "method": {"name": "r²SCAN by independent particles, moved to HSE06's gap, without excitons, local fields, phonons or spin–orbit coupling", "program": "dft", "known_error": "In our tests on 54 crystals with direct gaps over 1.2 eV, it missed the refractive index measured below the gap by 3% on average, while Abbe numbers were about a quarter too high, and absorption near the edge was often only half the measured."}, "notes": ["If p, d or f levels of Hg form a band edge, spin–orbit coupling mixes them, which can shrink the spread between polarisations.", "The onsets share the error of HSE06's gap. In our tests on 150 semiconductors to which it gave 1 to 4 eV, HSE06 missed the measured gap by 0.3 eV on average, and was up to about 1 eV too narrow in ionic ones.", "The remaining notes are on the crystal's structure and ground state.", "The gap in r²SCAN is typically 20 to 30% too narrow, by our tests."], "structure": {"cell": {"a": 7.788, "b": 6.739, "c": 6.4}, "sites": [["Hg", "2a", 0, 0.1646, 0], ["Zn", "2a", 0, 0.8254, 0.495], ["Zn", "4b", 0.2494, 0.3358, 0.4933], ["S", "2a", 0, 0.1605, 0.3981], ["S", "2a", 0, 0.8086, 0.86], ["S", "4b", 0.2352, 0.657, 0.3584]], "relaxed_in": "r²SCAN", "starting_structure": "a calculated one from the Alexandria database"}, "values": {"refractive_index_at_long_wavelengths": 2.39, "electronic_permittivity": 5.73, "refractive_index_at_589_nm": 2.55, "refractive_index_at_589_nm_by_polarisation": {"along a": 2.56, "along b": 2.53, "along c": 2.57}, "birefringence_at_long_wavelengths": 0.03, "birefringence_at_589_nm": 0.034, "abbe_number": null, "onset_of_direct_absorption_at_1_per_μm_eV": 2.47, "onset_above_band_gap_eV": 0.06, "onset_of_direct_absorption_at_10_per_μm_eV": 3.63, "direct_absorption_at_589_nm_per_μm": 0, "efficiency_of_an_ideal_solar_cell_0.5_μm_thick_by_direct_absorption_percent": 12.7}, "ground_state": {"method": "r²SCAN", "program": "dft", "energy_above_hull_meV_per_atom": 16, "magnetic_order": "none"}, "notes_on_the_results": {"notes": ["Every transition is moved up by 0.66 eV, which makes the least direct gap 2.41 eV, as in HSE06. That is also its band gap.", "The transition across r²SCAN's least direct gap, at Γ, is allowed: its Kane energy 2|p|²/m is 2.82 eV, as a mean over polarisations (8.5 along a, 0.00 along b and 0.00 along c). Another strong transition lies only 0.09 eV higher, and isn't counted.", "Some polarisation reaches 1 per μm at 2.43 eV, and at 2.56 eV all of them do, a spread of 0.13 eV. By axis, it is first reached at 2.43 eV along a, 2.47 eV along b and 2.56 eV along c.", "Up to 9 eV, the mean ε₂, smoothed, has peaks of 5.7 at 4.7 eV and 9.9 at 7.8 eV.", "The mean index rises by 0.2054 from 656 to 486 nm, for an Abbe number of 7.6, which doesn't count, since the crystal absorbs at or near those wavelengths.", "Sunlight (AM1.5G) offers 7.3 mA/cm² above the band gap of 2.41 eV, of which a film 500 nm thick on a mirror, with no reflection at its front, absorbs 6.5. With only the radiative loss of a perfect absorber with that gap, a film's efficiency would be 12.7%."]}, "run_times": {"this_property": ["HSE06 single point (16 atoms, 36 k-points): 17 s on 16 vCPUs (AMD EPYC).", "r²SCAN single point with independent-particle optics, 2 runs (16 atoms, 54 k-points): 25 s (1 k-point for the optics, 27 empty bands) and 7.6 min (64 empty bands) on 4 vCPUs (AMD EPYC).", "Together these used 37 vCPU-minutes."]}}